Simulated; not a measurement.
{"formula": "Bi2NiSnO6", "space_group": "P2_1/c", "property": "altermagnetism and spin splitting", "method": {"name": "r²SCAN+U (U = 2.4 eV on Ni)", "program": "dft", "known_error": "Its classing of a given order agreed with a second analysis for all 137 antiferromagnets in our tests, and r²SCAN overstated the largest splitting by 40% in the one metal that we set against photoemission (Yang et al., arXiv:2405.12575)."}, "notes": ["These values belong to the calculated collinear order, which may well not be the real one, and another order would have others.", "The remaining notes are on the crystal's structure and ground state.", "In our tests on oxides of divalent Mn or Ni, the gap in r²SCAN with a U was mostly too narrow, by up to 1.8 eV.", "With spin–orbit coupling a gap in r²SCAN+U is usually too narrow, so it needn't be nearer the real one than the gap without.", "r²SCAN+U can choose the wrong magnetic order, or give one to a crystal that really has none."], "caution": "Some of these results are doubtful; see the notes after them.", "values": {"is_altermagnet": true, "largest_spin_moment_within_a_sphere_μB": 1.71, "wave_type": "d", "mean_splitting_in_the_top_1_eV_of_filled_states_eV": 0.037, "mean_splitting_in_the_bottom_1_eV_of_empty_states_eV": 0.058, "largest_splitting_in_those_filled_states_eV": 0.155, "is_clearly_below_other_sorts_of_order": false, "best_other_order_less_best_altermagnet_meV_per_magnetic_atom": 0.1}, "structure": {"cell": {"a": 5.491, "b": 5.839, "c": 9.589, "beta": 124.41}, "sites": [["Bi", "4e", 0.2409, 0.0483, 0.7507], ["Ni", "2a", 0, 0, 0], ["Sn", "2d", 0.5, 0, 0.5], ["O", "4e", 0.1365, 0.1863, 0.4514], ["O", "4e", 0.2707, 0.6953, 0.4495], ["O", "4e", 0.3621, 0.0346, 0.25]], "relaxed_in": "r²SCAN+U (U = 2.4 eV on Ni)", "starting_structure": "a calculated one from the Alexandria database"}, "ground_state": {"method": "r²SCAN+U", "program": "dft", "energy_above_hull_meV_per_atom": 61, "magnetic_order": "antiferromagnetic"}, "notes_on_the_results": {"notes": ["In the calculated order, spins are parallel out to 5.49 Å, and opposed in all of the Ni–Ni pairs at 5.61 Å and in all at 5.65 Å. The real crystal's pattern can be another.", "It is an altermagnet, of d-wave type. No translation or inversion takes one spin's atoms to the other's, but a twofold screw rotation does. So the two spins' bands are split, with a sign that changes across two surfaces through Γ. Of the orders that were searched, the best that isn't an altermagnet lies within 0.5 meV per Ni of it, which is too close to rank. That compares the best order of each sort on the structure and k-points of the search's rougher runs, and so leaves out what each gains by relaxing. An order that alternates from cell to cell is no altermagnet. For each of the 7 distinct ways to double the cell, the one that is most like this order was also run, with no atom moved from this order's own relaxed structure. The lowest of those, which alternates across the (1 1 −1) planes, lies within 0.5 meV per Ni of it, which is too close to rank. The energy that is given for the best other order counts the lowest of the doubled cells too.", "The splittings leave out spin–orbit coupling, and are between each band and the same band of the other spin at its k-point. A mean splitting is over a mesh of 251 k-points that is skewed to keep off the planes where symmetry allows no splitting. The largest splitting found in the top 1 eV of the filled states is 0.16 eV, between −0.92 and −0.77 eV from the valence top, at a point near k = (0.17, 0.25, −0.33). Bands are paired in order of energy, which understates a splitting where they cross. Here k is in the reciprocal axes of the conventional cell."]}, "run_times": {"this_property": ["r²SCAN+U single point with band energies (20 atoms, 150 k-points, bands at 125 k-points, spin-polarised): 47 s on 16 vCPUs (AMD EPYC).", "r²SCAN+U single point, 8 runs (spin-polarised): from 26 s (20 atoms, 96 k-points) to 69 s (40 atoms, 48 k-points) on 16 vCPUs, summing to 5.4 min.", "Together these used 99 vCPU-minutes."]}}